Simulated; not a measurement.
{"material": "amorphous Fe₆₅B₂₆Cr₉", "nominal_atomic_percent": {"B": 26.0, "Cr": 9.0, "Fe": 65.0}, "how_its_cells_were_made": "The learned potential PET-OMat-S 1.0 cooled 4 melts of about 100 atoms (starting temperature 2500 to 2900 K) at 68 to 79 K/ps, with its pressure corrected to DFT's, to 45% of their starting temperature, and then to 300 K in a few ps. VASP, in r²SCAN at one k-point, with collinear spin from a ferromagnetic start, then relaxed each glass's atoms and volume at 0 K. So fast a quench leaves more disorder than a real glass has, and the composition may really crystallise or unmix.", "cell": "Number 2 of 4. One cell's values scatter about the glass's.", "atoms_in_the_cell": {"B": 26, "Cr": 9, "Fe": 65}, "structure": {"method": "A learned potential's quench, relaxed in r²SCAN by VASP.", "cubic_cell_side_angstrom": 10.067, "positions_angstrom": {"B": [[1.69, 5.74, 10.01], [9.88, 7.96, 8.54], [7.65, 9.96, 8.72], [5.27, 1.86, 8.69], [8.06, 6.34, 0.6], [4.94, 9.43, 6.4], [2.07, 8.32, 1.56], [6.29, 8.55, 0.84], [9.65, 2.44, 8.84], [2.54, 7.23, 6.41], [1.72, 2.53, 0.38], [7.43, 2.63, 6.61], [0.31, 6.83, 3.7], [5.89, 1.96, 3.0], [4.69, 4.71, 1.72], [6.94, 6.96, 6.05], [3.34, 0.8, 1.96], [0.06, 5.27, 6.3], [7.63, 4.63, 4.05], [1.14, 9.89, 5.24], [8.74, 1.72, 4.35], [7.64, 1.09, 5.58], [4.84, 7.94, 1.52], [7.72, 7.76, 1.65], [2.35, 9.88, 9.08], [8.42, 7.91, 5.55]], "Cr": [[6.76, 9.11, 5.33], [0.52, 7.71, 5.61], [9.5, 1.47, 6.93], [2.91, 4.8, 3.07], [7.64, 2.06, 1.74], [3.5, 3.34, 8.02], [5.11, 4.62, 4.55], [9.81, 8.34, 1.18], [6.98, 4.77, 6.15]], "Fe": [[7.89, 8.04, 9.48], [5.15, 7.41, 9.45], [6.59, 4.18, 2.38], [5.58, 2.76, 0.55], [0.84, 4.77, 4.19], [3.59, 8.27, 7.92], [4.88, 0.7, 4.6], [3.17, 5.83, 8.56], [2.42, 0.75, 3.81], [7.29, 0.48, 3.53], [4.8, 7.47, 5.39], [9.25, 9.88, 5.06], [3.56, 1.54, 0.01], [6.92, 2.74, 4.46], [5.11, 4.94, 9.72], [4.14, 2.66, 2.56], [3.6, 8.88, 2.95], [6.28, 8.28, 7.6], [5.13, 5.8, 7.21], [7.85, 9.94, 0.92], [9.79, 2.08, 0.7], [5.75, 9.99, 9.43], [8.76, 6.63, 7.26], [3.92, 0.54, 7.78], [1.23, 6.49, 1.91], [0.98, 3.99, 9.07], [9.75, 0.66, 2.72], [9.74, 6.14, 9.71], [6.46, 0.8, 7.19], [3.41, 6.56, 0.96], [1.5, 0.27, 1.03], [2.92, 5.26, 5.94], [8.1, 4.18, 0.27], [0.65, 2.06, 4.65], [0.62, 4.32, 1.34], [5.38, 0.43, 1.75], [3.02, 4.12, 0.59], [1.08, 6.34, 7.75], [7.7, 1.89, 9.18], [1.21, 9.31, 7.41], [8.85, 5.85, 2.43], [2.97, 3.03, 4.82], [1.52, 1.63, 8.64], [4.58, 6.54, 3.07], [2.5, 6.98, 4.24], [9.75, 10.05, 9.3], [1.63, 7.93, 9.62], [5.1, 2.63, 6.27], [8.7, 8.26, 3.45], [9.16, 3.4, 3.0], [8.71, 9.08, 7.21], [8.86, 6.02, 4.91], [7.11, 5.86, 8.76], [6.21, 6.31, 1.34], [9.03, 3.6, 5.47], [6.17, 8.58, 2.96], [6.8, 6.55, 3.96], [2.25, 1.33, 6.33], [1.12, 8.77, 3.36], [1.68, 2.51, 2.45], [1.18, 3.57, 6.68], [8.89, 4.14, 7.87], [2.97, 9.1, 5.53], [6.34, 3.56, 8.21], [3.63, 9.18, 0.42]]}}, "density": {"method": "The volume that VASP's r²SCAN gave after the learned potential's quench.", "known_error": "Against 31 measured amorphous metals it was 3% high on average, and its root-mean-square error in a change was 9%.", "g_per_cm3": 7.13}}